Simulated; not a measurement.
{"formula": "K2PdO2", "space_group": "Immm", "property": "dielectric response", "method": {"name": "r²SCAN perturbation theory, at 0 K", "program": "dft", "known_error": "In our tests against measurements, in r²SCAN, electronic permittivities under 5, in transition metals' compounds, were typically 10% off (4 crystals), and static ones under 20 were 4% off (85, mostly measured at room temperature)."}, "notes": ["The indices and the reflectance, at normal incidence, hold well below the gap and above the vibrations, and the polarisability is by Clausius and Mossotti's relation. A single permittivity is a mean over directions, and the single index and the reflectance follow from the mean electronic permittivity. The principal indices are listed lowest first, and the birefringence is their spread.", "Tensors have x along a and y in the plane of a and b, and a Born tensor is that of the atom at its site's listed position, with a row for each direction of the field.", "The listed frequencies are harmonic, at Γ and transverse, with each degenerate set given once. Stability away from Γ wasn't calculated.", "The remaining notes are on the crystal's structure and ground state.", "In our tests on compounds of Rh, Ir, Pd, Pt or Au with oxygen or a halogen, the gap in r²SCAN was typically 30 to 50% narrower than HSE06's, which may itself be too wide."], "structure": {"cell": {"a": 3.133, "b": 6.045, "c": 8.5}, "sites": [["K", "4i", 0, 0, 0.3245], ["Pd", "2b", 0, 0.5, 0.5], ["O", "4g", 0, 0.2208, 0]], "relaxed_in": "r²SCAN", "starting_structure": "a calculated one from the Materials Project"}, "values": {"static_permittivity": 8.66, "electronic_permittivity": 4.03, "ionic_permittivity": 4.63, "refractive_index": 2.01, "principal_refractive_indices": [1.802, 1.889, 2.296], "birefringence": 0.493, "reflectance_below_the_gap": 0.112, "electronic_polarisability_Å3_per_formula_unit": 9.65, "static_permittivity_tensor": [[10.7, 0, 0], [0, 8.14, 0], [0, 0, 7.17]], "electronic_permittivity_tensor": [[5.27, 0, 0], [0, 3.57, 0], [0, 0, 3.25]], "born_charges_e": [{"site": "K", "mean": 1.21, "tensor": [[1.04, 0, 0], [0, 1.3, 0], [0, 0, 1.29]]}, {"site": "Pd", "mean": 1.38, "tensor": [[3.94, 0, 0], [0, 0.94, 0], [0, 0, -0.73]]}, {"site": "O", "mean": -1.9, "tensor": [[-3.01, 0, 0], [0, -1.77, 0], [0, 0, -0.93]]}], "infrared_active_frequencies_cm-1": [126, 140, 155, 266, 462, 505], "permittivity_that_each_adds": [0.56, 1.23, 1.12, 0.19, 1.23, 0.29], "other_optical_frequencies_cm-1": [101, 113, 155, 198, 461, 520], "highest_polar_longitudinal_frequency_cm-1": 604}, "ground_state": {"method": "r²SCAN", "program": "dft", "energy_above_hull_meV_per_atom": 0, "magnetic_order": "none"}, "notes_on_the_results": {"notes": ["Of the 4.63 that the ions add to the mean permittivity, 1.23 comes from the vibration at 140 cm⁻¹ (kinetic energy 64% K and 30% Pd), 1.23 from that at 462 cm⁻¹ (80% O and 19% Pd) and 1.12 from that at 155 cm⁻¹ (64% K and 28% Pd). The lowest vibration that adds 0.1 or more is at 126 cm⁻¹ (64% K and 32% Pd), and adds 0.56. The polar vibrations' mean frequency, weighted by what each adds and taken over inverse squares, is 173 cm⁻¹.", "The lowest optical vibration's kinetic energy is 100% K, and the highest one's 100% O.", "The structure's symmetry forbids piezoelectricity."]}, "run_times": {"this_property": ["r²SCAN DFPT Γ-point phonons, permittivity and Born charges with their ground state (5 atoms, 288 k-points, further k-points of its own for the field's response): 14 s on 16 vCPUs (AMD EPYC)."]}}